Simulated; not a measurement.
{"formula": "AgSb3", "space_group": "R-3m", "property": "relaxed structure and formation energy", "method": {"name": "r²SCAN+rVV10", "program": "dft", "known_error": "On compounds with a large volume per atom in our tests, it missed measured formation enthalpies by 0.06 eV per atom and volumes by 1.7% on average. Its competing phases and elements may have used one too. Put on one zero, their energies agreed within 0.13 meV per atom in nine of ten, but about one magnetic run in fifty ended in another state."}, "notes": ["A learned potential took the relaxation's first steps, and DFT finished it. No distortion of lower symmetry was looked for, except any that an order of spins or orbitals brings, so the crystal may be unstable against one.", "The values with spin–orbit coupling rest on a further run, with no atom moved. All the others leave it out.", "The hull is built from a list of measured and predicted phases of these elements, in the same method. Most of those were relaxed by a learned potential and then loosely by DFT, which in a few left the potential's cell as it was.", "In our tests the cohesive energies of 22 transition metals missed by 0.4 eV per atom on average, and a compound carries its elements' errors in proportion.", "The states at the Fermi level are averaged over about 0.1 eV.", "A label such as Sb1 counts that element's sites, in the structure's order.", "The formation energy is relative to fcc Ag and rhombohedral Sb."], "structure": {"cell": {"a": 4.196, "c": 20.374}, "sites": [["Ag", "3a", 0, 0, 0], ["Sb", "3b", 0, 0, 0.5], ["Sb", "6c", 0, 0, 0.2576]], "relaxed_in": "r²SCAN+rVV10", "before_relaxation": {"source": "a calculated one from the Alexandria database", "space_group": "R-3m", "cell": {"a": 4.237, "c": 20.728}, "sites": [["Ag", "3a", 0, 0, 0], ["Sb", "3b", 0, 0, 0.5], ["Sb", "6c", 0, 0, 0.2574]]}}, "values": {"formation_energy_eV_per_atom": 0.11, "energy_above_hull_meV_per_atom": 110, "cohesive_energy_eV_per_atom": 2.78, "band_gap_eV": 0.0, "states_at_fermi_level_per_eV_per_atom": 0.48, "unenhanced_sommerfeld_coefficient_mJ_per_K2_per_mol_of_atoms": 1.13, "density_g_per_cm3": 7.59, "volume_Å3_per_atom": 25.88, "magnetic_order": "none", "formation_energy_with_spin_orbit_eV_per_atom": 0.11, "band_gap_with_spin_orbit_eV": 0.0, "states_at_fermi_level_with_spin_orbit_per_eV_per_atom": 0.47, "dimensions_of_bonding": 3, "is_polar": false, "nearest_neighbours_Å": {"Ag–Sb": 2.87, "Sb–Sb": 3.05}, "neighbours": {"Ag": "6 Sb at 2.87 Å [octahedron, angles 86 to 94°]", "Sb1": "6 Sb at 3.05 Å [octahedron, angles 87 to 93°]", "Sb2": "3 Ag at 2.87 Å and 3 Sb at 3.05 Å"}, "lowest_mixture_of_other_formulas": [{"formula": "Sb", "share_of_atoms": 0.75}, {"formula": "Ag", "share_of_atoms": 0.25}], "energy_above_that_mixture_meV_per_atom": 110}, "notes_on_the_results": {"notes": ["Another structure of this formula, one built by analogy with a form of AuSb₃, in space group P4/mmm, lies 42 meV per atom above the crystal.", "No moments survive from a start with parallel spins."]}, "run_times": {"relaxation_and_ground_state": ["The learned potential PET-MAD, first guess at the structure, which DFT may not use (4 atoms): 11 s on 4 vCPUs (Intel Xeon).", "r²SCAN+rVV10 single point, 3 runs (4 atoms): from 4 s (108 k-points, spin-polarised) to 6 s (338 k-points, light settings) on 4 vCPUs, summing to 14 s.", "r²SCAN+rVV10 relaxation, 2 runs (4 atoms): 13 s (392 k-points, 5 steps) and 28 s (2,048 k-points, 6 steps) on 4 vCPUs (Intel Xeon).", "r²SCAN+rVV10 single point with band energies (4 atoms, 500 k-points, bands at 213 k-points): 3 s on one H100 GPU.", "r²SCAN+rVV10 single point with density of states (4 atoms, 1,372 k-points): 27 s on 4 vCPUs (AMD EPYC 7R32).", "r²SCAN+rVV10+SOC single point with density of states (4 atoms, 1,372 k-points): 41 s on 4 vCPUs (Intel Xeon 6975P-C).", "Together these used 8.9 vCPU-minutes and 3 s of an H100."]}}